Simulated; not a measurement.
{"formula": "Na2Ag2CaCl6", "space_group": "C2/m", "property": "orbital make-up of the electronic states", "method": {"name": "r²SCAN+rVV10, with Löwdin's projections of the states", "program": "our DFT code", "known_error": "In our tests on 61 crystals, our DFT code and VASP agreed within 0.05 eV on a centre and 1 point on a share nine times in ten, but another choice of orbitals often changes a share by 10 to 60% of itself, and typically moves a centre by 0.1 eV, or by 0.3 for an early metal's d and 0.7 for a metal's p."}, "notes": ["Our DFT code projects the states on free atoms' orbitals, made orthogonal by Löwdin's method, and our own script averages over energy, so counts and shares are approximate.", "A shell's centre is the mean energy of the middle 80% of its filled states, over all its element's atoms, and its marks are the means around their 10% and 90% points. Its count includes its share of the bonds, so a formally empty shell has one too.", "Energies are from the valence-band top, and states are counted down to −12 eV, or −17 for Cl 3p. A shell may have gaps between its marks, so its centre is a mean and needn't be a level. Weight in a distant band can pull a mark far out, and the centre too.", "The shares of the highest filled and the lowest empty state are means over any states that are degenerate with them. Those within 0.3 eV can differ, since a flatter band nearby can outweigh that state.", "The empty d shell of Ca is projected on for the shares, and not for the counts.", "The d shell of Ca is wide enough to take in part of the neighbours' states, so its weight in the filled states can be too high.", "The remaining notes are on the crystal's structure and ground state.", "r²SCAN+rVV10 puts Cu's and Ag's filled d levels too high, so such a compound's gap is typically 1 to 2 eV too narrow, and can close."], "caution": "Some of these results are doubtful; see the notes after them.", "values": {"filled_shells": {"Ag 4d": {"electrons_per_atom": 9.9, "centre_eV": -1.47, "lower_mark_eV": -3.2, "upper_mark_eV": -0.2}, "Cl 3p": {"electrons_per_atom": 5.7, "centre_eV": -2.44, "lower_mark_eV": -3.5, "upper_mark_eV": -0.7}}, "shares_within_0.3_eV_of_the_valence_band_top_percent": {"Ag 4d": 55, "Cl 3p": 42, "Ca 3d": 1, "the rest": 2}, "shares_within_0.3_eV_of_the_conduction_band_bottom_percent": {"Cl 3p": 6, "Ca 3d": 1, "the rest": 93}, "shares_of_the_highest_filled_state_percent": {"Ag 4d": 52, "Cl 3p": 47, "the rest": 1}, "shares_of_the_lowest_empty_state_percent": {"Cl 3p": 3, "the rest": 96}}, "structure": {"cell": {"a": 6.922, "b": 11.901, "c": 6.59, "beta": 110.21}, "sites": [["Na", "4g", 0, 0.3365, 0], ["Ag", "4h", 0, 0.1699, 0.5], ["Ca", "2a", 0, 0, 0], ["Cl", "4i", 0.242, 0, 0.7533], ["Cl", "8j", 0.2402, 0.1676, 0.246]], "relaxed_in": "r²SCAN+rVV10", "starting_structure": "a calculated one from the Alexandria database"}, "ground_state": {"method": "r²SCAN+rVV10", "program": "our DFT code", "energy_above_hull_meV_per_atom": 29, "magnetic_order": "none"}, "notes_on_the_results": {"notes": ["The rest of the states lies in shells that aren't named, such as most elements' outer s, or in no orbital, as between the atoms. At the conduction-band bottom it is so large that the named shells are a poor description. Most metals' empty p shells aren't projected on, so their neighbours' counts and shares take in part of that weight.", "The remaining notes are on the crystal's structure and ground state.", "The crystal's relaxation moved far from the starting structure."]}, "run_times": {"this_property": ["Our DFT code, r²SCAN+rVV10 single point with density of states, 2 runs (11 atoms, 100 k-points, 900-point k-mesh for the density of states): 46 to 50 s each on 16 vCPUs (Intel Xeon).", "Of these, the runs added for the analysis of the shells (methods run: r²SCAN+rVV10) used 12 vCPU-minutes.", "Of these, the runs added for the analysis of the band edges (methods run: r²SCAN+rVV10) used 13 vCPU-minutes.", "A calculation may also rest on runs that weren't added for it."]}}